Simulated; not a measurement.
{"material": "amorphous SiO₂/largely crystalline HfO₂ with an oxide layer of Tb, at 10.9×10¹⁴ cations/cm²", "family": "thinner and thicker dipole layers between amorphous silica and largely crystalline hafnia", "design": {"dopant": "Tb", "codopant": null, "share": 50, "cations": 12}, "added_cations_1e14_per_cm2": {"Tb": 10.88}, "method": "Learned potentials made this structure. NEP89 quenched the two films, and PET-MAD relaxed them, and then, with every mass set to 25 u, melted the middle of the stack at 5000 K, held it at 3200 K for 4.5 ps, cooled it to 1400 K in 9 ps and then to 100 K, and relaxed it. r²SCAN in our DFT code at 500 eV (PAW, Γ point, dipole correction) then relaxed it for up to 12 steps, towards 0.12 eV/Å. Atoms tagged 0 stayed where the potentials put them, and those tagged 2 moved as one body. The undoped stacks' and crystalline oxides' values were calculated beforehand in our DFT code, with the same PAW files. A threshold shift is the vacuum step of a blank, which is the same stack with a layer of HfO₂, less this stack's. The learned potential is poor for open 4f shells, so it melted Y in place of Tb, and only the DFT relaxation tells the two apart. There Tb is trivalent, with its 4f electrons held in the core, so their levels are left out of the gap. The blank's layer has as many cations as this one. What HSE06 adds to the blank is taken from a blank with eight. No cell was tested for whether bonds still join the silica to the hafnia.", "check_against_measurements": "At this dose the method failed its check. With La, Al and Y, mean shifts from the blank were 0.37 V off, where predicting no shift gives 0.29, though the three came out in the measured order. From the stack with no layer, which wasn't the check's zero, they were 0.20 V off. The measured values were interpolated or scaled from other doses, and the other elements and quantities are unchecked at this one. No measured shift was compared for Tb.", "limits": "There is no silicon channel, gate metal or fixed charge, and the layer was put at the interface by hand. The potentials have no explicit long-range electrostatics. PET-MAD's energies favour large dipoles more than r²SCAN's do, so it probably exaggerates differences between layers. The slab's free faces can set its gap. The melt's height is fixed by an assumed volume for each oxide, which the added thickness mostly repeats.", "note": "This is one small glass. Its step scatters from glass to glass by 0.6 to 1.2 V, depending on the layer, so only the mean of many is a prediction. A state's shares are as our DFT code divides it among the atoms, and another division would give other shares.", "caution": "Some of these results are doubtful; see the notes after them.", "zero_of_the_shifts": "The blank only adds HfO₂ to HfO₂, which should shift nothing, yet its vacuum step lies 0.41 ± 0.05 V from that of the stack with no layer, for an unknown cause. So the zero of these shifts is unsure by about that much, and those from the blank were mostly more negative than the measured ones.", "threshold_shift_of_all_cells_V": {"mean": -0.633, "standard_error": 0.089, "cells": 128, "mean_from_the_stack_with_no_layer": -0.223}, "r2SCAN": {"vacuum_step_hafnia_less_silica_eV": -0.252, "slab_gap_eV": 3.785, "highest_filled_state_shares": {"O": 0.95, "Si": 0.0, "Hf": 0.02, "Tb": 0.03}, "lowest_empty_state_shares": {"O": 0.48, "Si": 0.0, "Hf": 0.52, "Tb": 0.01}, "threshold_shift_V": -1.631, "largest_force_left_eV_per_angstrom": 0.097, "dopants": {"Tb": {"effective_coordination_number": 5.73, "oxygen_bond_angstrom": 2.304, "share_of_its_oxygens_on_Si": 0.42, "share_of_its_oxygens_on_Hf": 0.6}}, "Si_O_Si_bridges": 39, "oxygens_on_one_Si": 17, "O_O_bonds": 0}, "structure_from_the_learned_potentials": {"cell_angstrom": [10.5, 10.5, 31.0], "elements": "O O O Si O O O Si Si Si O O O O Si O O O O O O O O O O Si Si O O O Si Si O Si O O Si O O O Si Si Si O Si O O Si O O O O O O O O Si O Si O O Si Si O Si O Si Si O Si O O O Hf O O Hf O O Hf O O O Hf O O Hf Hf Hf O O Hf Hf O O O Hf Hf O O O O O O O Hf O Hf Hf Hf O O O O O O O Hf O O Hf O O Hf O Hf O O O Hf Hf O Hf O O O O O O O O Hf Hf O Tb Tb O O Tb Tb O O O O O Tb O O Tb Tb Tb Tb O O O O O O O O Tb O Tb Tb", "tags": "100111011010110110000010100110101110001000001010011100100010110000110111221221111112122221112211212222122111121212221111221121111111212112222121111111111111111111111111111111", "positions_angstrom": [[5.265, 2.959, 12.876], [8.244, 7.063, 5.447], [1.873, 1.411, 7.266], [6.671, 4.979, 16.007], [0.634, 9.675, 16.768], [2.257, 6.108, 10.422], [1.326, 9.439, 7.535], [8.137, 4.952, 11.223], [10.424, 2.873, 9.876], [7.905, 9.722, 8.742], [5.777, 9.04, 12.345], [9.821, 8.393, 6.725], [8.473, 6.144, 12.158], [5.09, 4.609, 16.101], [4.308, 3.884, 6.655], [7.174, 6.133, 16.968], [5.923, 2.874, 10.212], [9.495, 9.501, 9.072], [7.973, 9.884, 5.532], [5.726, 4.216, 5.932], [7.394, 2.097, 5.799], [3.8, 10.243, 7.76], [2.331, 4.84, 12.766], [7.485, 3.846, 7.848], [7.656, 3.587, 11.958], [7.238, 3.66, 6.236], [0.405, 1.994, 7.015], [1.232, 3.7, 10.32], [7.409, 5.575, 9.868], [1.698, 5.361, 8.002], [4.368, 8.42, 12.996], [2.68, 9.256, 8.383], [3.754, 4.037, 10.784], [2.536, 9.933, 11.452], [10.107, 1.785, 10.979], [7.784, 0.582, 7.862], [1.443, 4.853, 6.472], [3.001, 4.612, 5.961], [5.522, 3.576, 18.868], [8.394, 4.509, 5.457], [8.338, 4.94, 8.706], [3.43, 1.327, 7.656], [1.965, 6.646, 8.941], [0.536, 7.417, 8.998], [7.058, 9.942, 11.796], [4.382, 4.26, 8.259], [9.269, 4.176, 9.925], [0.031, 8.687, 8.128], [7.431, 8.528, 7.704], [2.323, 9.731, 9.865], [1.04, 10.312, 12.042], [4.895, 6.934, 13.371], [0.649, 3.451, 6.379], [0.347, 5.81, 5.668], [7.148, 9.724, 10.164], [4.195, 2.248, 6.568], [9.213, 5.822, 5.983], [9.158, 5.789, 7.61], [6.333, 2.561, 11.759], [9.852, 1.128, 6.135], [3.592, 0.545, 11.856], [2.31, 4.657, 11.16], [8.248, 0.815, 6.308], [3.086, 7.684, 8.322], [8.273, 8.459, 6.288], [10.147, 2.132, 8.411], [6.575, 0.479, 16.188], [4.481, 3.282, 9.577], [3.798, 1.894, 9.128], [0.366, 1.27, 12.366], [8.097, 0.647, 15.62], [8.212, 9.294, 12.72], [9.179, 0.952, 23.277], [5.255, 9.789, 23.978], [5.74, 9.343, 21.968], [3.981, 2.646, 25.176], [5.454, 6.11, 23.665], [4.647, 0.535, 20.035], [9.54, 7.846, 22.855], [1.682, 4.305, 21.247], [5.077, 6.172, 21.242], [8.099, 1.775, 20.544], [6.3, 1.209, 17.662], [2.875, 7.672, 24.922], [2.041, 6.218, 22.066], [1.087, 4.322, 23.482], [5.348, 2.576, 23.635], [7.809, 0.91, 24.814], [0.417, 6.319, 23.465], [9.546, 1.552, 18.36], [5.688, 8.054, 19.141], [6.312, 0.634, 21.091], [2.635, 4.325, 24.785], [3.436, 9.627, 25.37], [8.882, 3.629, 22.982], [7.164, 6.877, 22.616], [0.016, 2.521, 23.742], [4.766, 4.062, 20.557], [6.054, 8.058, 24.467], [6.903, 5.897, 25.163], [3.841, 4.23, 23.14], [6.369, 4.295, 23.258], [10.185, 5.356, 21.543], [8.769, 9.431, 24.776], [1.18, 8.267, 24.012], [6.686, 7.845, 20.864], [8.463, 4.448, 19.594], [1.357, 3.761, 14.444], [9.222, 3.395, 21.063], [8.03, 7.531, 24.337], [7.651, 9.754, 20.298], [9.177, 2.58, 25.295], [3.117, 5.289, 19.756], [1.504, 2.655, 25.348], [1.605, 6.081, 25.226], [1.159, 0.664, 23.807], [10.019, 4.643, 14.139], [3.242, 7.1, 20.82], [3.062, 2.901, 20.803], [5.643, 2.556, 21.552], [10.266, 9.76, 23.214], [3.908, 7.7, 23.264], [0.204, 10.146, 21.336], [1.75, 5.091, 17.958], [6.192, 10.467, 25.553], [1.28, 8.861, 18.595], [1.263, 0.324, 19.178], [0.494, 2.561, 21.629], [0.848, 8.102, 14.62], [9.811, 6.085, 19.618], [2.244, 9.156, 15.531], [8.14, 7.098, 19.735], [7.941, 4.223, 24.661], [0.624, 4.265, 19.514], [6.472, 0.848, 23.249], [1.26, 6.991, 19.512], [1.419, 2.358, 12.894], [6.702, 2.662, 25.144], [9.333, 5.956, 24.673], [3.858, 0.85, 23.3], [4.06, 5.938, 25.184], [9.49, 0.129, 19.767], [2.734, 1.046, 24.946], [10.296, 5.929, 17.632], [7.706, 2.8, 18.308], [3.706, 1.196, 13.896], [1.707, 5.309, 15.894], [7.575, 3.626, 16.29], [2.555, 0.675, 20.925], [4.408, 2.612, 16.994], [6.841, 1.044, 12.005], [3.32, 0.646, 17.095], [6.83, 5.287, 14.406], [8.552, 7.909, 15.253], [0.16, 2.629, 15.617], [8.767, 2.807, 14.594], [2.389, 3.28, 17.686], [9.701, 8.916, 18.74], [1.147, 1.388, 17.129], [9.663, 9.751, 14.601], [4.517, 4.75, 13.935], [10.244, 6.38, 15.435], [1.789, 0.416, 14.832], [2.898, 8.965, 20.153], [3.965, 9.271, 14.321], [3.1, 8.482, 11.988], [2.842, 8.343, 17.369], [9.641, 1.128, 13.397], [6.23, 9.427, 16.614], [3.263, 3.123, 14.905], [4.535, 9.71, 18.232], [5.507, 1.261, 15.254], [7.606, 8.03, 17.685], [7.252, 7.331, 13.544]]}, "structure_after_r2SCAN": {"cell_angstrom": [10.5, 10.5, 31.0], "elements": "O O O Si O O O Si Si Si O O O O Si O O O O O O O O O O Si Si O O O Si Si O Si O O Si O O O Si Si Si O Si O O Si O O O O O O O O Si O Si O O Si Si O Si O Si Si O Si O O O Hf O O Hf O O Hf O O O Hf O O Hf Hf Hf O O Hf Hf O O O Hf Hf O O O O O O O Hf O Hf Hf Hf O O O O O O O Hf O O Hf O O Hf O Hf O O O Hf Hf O Hf O O O O O O O O Hf Hf O Tb Tb O O Tb Tb O O O O O Tb O O Tb Tb Tb Tb O O O O O O O O Tb O Tb Tb", "tags": "100111011010110110000010100110101110001000001010011100100010110000110111221221111112122221112211212222122111121212221111221121111111212112222121111111111111111111111111111111", "positions_angstrom": [[5.264, 2.94, 12.826], [8.244, 7.063, 5.447], [1.873, 1.411, 7.266], [6.619, 4.894, 15.9], [0.564, 9.515, 16.677], [2.264, 6.1, 10.41], [1.326, 9.439, 7.535], [8.15, 4.958, 11.231], [10.433, 2.876, 9.859], [7.905, 9.722, 8.742], [5.749, 9.057, 12.317], [9.821, 8.393, 6.725], [8.468, 6.163, 12.154], [5.033, 4.567, 16.019], [4.308, 3.884, 6.655], [7.221, 6.008, 16.846], [5.938, 2.877, 10.179], [9.495, 9.501, 9.072], [7.973, 9.884, 5.532], [5.726, 4.216, 5.932], [7.394, 2.097, 5.799], [3.8, 10.243, 7.76], [2.276, 4.812, 12.728], [7.485, 3.846, 7.848], [7.674, 3.573, 11.936], [7.238, 3.66, 6.236], [0.405, 1.994, 7.015], [1.255, 3.687, 10.27], [7.409, 5.562, 9.871], [1.698, 5.361, 8.002], [4.341, 8.4, 12.921], [2.68, 9.256, 8.383], [3.762, 4.038, 10.78], [2.518, 9.904, 11.409], [10.12, 1.774, 10.939], [7.784, 0.582, 7.862], [1.443, 4.853, 6.472], [3.001, 4.612, 5.961], [5.475, 3.413, 18.712], [8.394, 4.509, 5.457], [8.338, 4.94, 8.706], [3.43, 1.327, 7.656], [1.965, 6.646, 8.941], [0.536, 7.417, 8.998], [7.045, 9.935, 11.77], [4.382, 4.26, 8.259], [9.288, 4.182, 9.912], [0.031, 8.687, 8.128], [7.431, 8.528, 7.704], [2.281, 9.759, 9.83], [1.018, 10.259, 11.986], [4.865, 6.922, 13.305], [0.649, 3.451, 6.379], [0.347, 5.81, 5.668], [7.118, 9.713, 10.139], [4.195, 2.248, 6.568], [9.213, 5.822, 5.983], [9.158, 5.789, 7.61], [6.34, 2.551, 11.728], [9.852, 1.128, 6.135], [3.583, 0.505, 11.803], [2.303, 4.645, 11.131], [8.248, 0.815, 6.308], [3.086, 7.684, 8.322], [8.273, 8.459, 6.288], [10.147, 2.132, 8.411], [6.516, 0.356, 16.023], [4.487, 3.279, 9.575], [3.798, 1.894, 9.128], [0.36, 1.219, 12.316], [8.052, 0.571, 15.522], [8.199, 9.265, 12.666], [9.067, 0.732, 23.072], [5.144, 9.568, 23.772], [5.682, 9.138, 21.756], [3.87, 2.426, 24.97], [5.343, 5.889, 23.46], [4.542, 0.35, 19.849], [9.43, 7.633, 22.639], [1.62, 4.094, 21.08], [4.986, 5.99, 21.052], [8.027, 1.585, 20.365], [6.181, 1.023, 17.519], [2.763, 7.451, 24.716], [1.957, 5.995, 21.92], [0.975, 4.102, 23.277], [5.237, 2.356, 23.43], [7.697, 0.689, 24.608], [0.306, 6.098, 23.26], [9.478, 1.344, 18.185], [5.574, 7.828, 18.916], [6.219, 0.436, 20.873], [2.523, 4.104, 24.579], [3.324, 9.406, 25.165], [8.781, 3.412, 22.765], [7.052, 6.66, 22.412], [-0.095, 2.3, 23.536], [4.693, 3.877, 20.384], [5.942, 7.837, 24.261], [6.792, 5.676, 24.957], [3.729, 4.009, 22.934], [6.258, 4.074, 23.053], [10.104, 5.152, 21.358], [8.657, 9.21, 24.57], [1.069, 8.046, 23.807], [6.535, 7.605, 20.653], [8.412, 4.273, 19.393], [1.297, 3.696, 14.383], [9.176, 3.209, 20.853], [7.918, 7.31, 24.131], [7.49, 9.584, 19.924], [9.066, 2.359, 25.089], [3.04, 5.095, 19.606], [1.392, 2.434, 25.142], [1.494, 5.86, 25.021], [1.047, 0.443, 23.601], [9.98, 4.567, 13.992], [3.124, 6.921, 20.676], [2.993, 2.705, 20.601], [5.547, 2.342, 21.35], [10.154, 9.539, 23.008], [3.797, 7.479, 23.058], [0.072, 9.919, 21.132], [1.69, 4.941, 17.84], [6.081, 10.246, 25.347], [1.222, 8.697, 18.497], [1.21, 0.167, 19.027], [0.428, 2.336, 21.435], [0.851, 7.992, 14.507], [9.72, 5.927, 19.458], [2.196, 9.068, 15.463], [8.043, 6.913, 19.588], [7.829, 4.002, 24.455], [0.541, 4.079, 19.351], [6.36, 0.627, 23.043], [1.216, 6.805, 19.397], [1.444, 2.28, 12.836], [6.591, 2.441, 24.938], [9.222, 5.735, 24.467], [3.747, 0.629, 23.094], [3.948, 5.717, 24.979], [9.375, -0.07, 19.588], [2.622, 0.825, 24.74], [10.261, 5.801, 17.497], [7.646, 2.607, 18.124], [3.578, 1.115, 13.869], [1.675, 5.216, 15.779], [7.451, 3.492, 16.139], [2.458, 0.501, 20.81], [4.363, 2.502, 16.846], [6.875, 1.044, 11.959], [3.244, 0.45, 16.747], [6.784, 5.233, 14.305], [8.545, 7.882, 15.21], [0.058, 2.588, 15.527], [8.676, 2.774, 14.423], [2.332, 3.125, 17.542], [9.658, 8.682, 18.62], [1.064, 1.259, 16.992], [9.717, 9.724, 14.537], [4.454, 4.72, 13.856], [10.196, 6.317, 15.319], [1.54, 0.277, 14.702], [2.798, 8.794, 20.056], [3.881, 9.235, 14.232], [3.099, 8.442, 11.882], [2.774, 8.19, 17.262], [9.605, 1.09, 13.299], [6.168, 9.289, 16.385], [3.211, 3.062, 14.833], [4.489, 9.556, 18.035], [5.476, 1.172, 15.09], [7.584, 7.953, 17.548], [7.202, 7.342, 13.539]]}, "notes_on_the_results": {"known_limit": "Where our DFT code holds a lanthanide's 4f shell in the core, it uses pslibrary's PAW files with an added f projector. That projector was set by agreement with VASP, so a repeat in VASP isn't wholly independent. "}, "run_times": ["melt and quench of 2 cells with the learned potential PET-MAD, 64 runs (174 atoms): 2,714 to 5,619 s each on 4 vCPUs (AMD EPYC, Intel Xeon).", "r²SCAN relaxation in our DFT code, 128 runs (174 atoms): 144 to 793 s each on 16 vCPUs (AMD EPYC, Intel Xeon).", "HSE06 single point in our DFT code, 4 runs (174 atoms): 538 to 1,112 s each on 16 vCPUs (AMD EPYC, Intel Xeon)."]}